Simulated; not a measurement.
{"formula": "Ba4PtGa4", "space_group": "P4_2/nmc", "property": "relaxed structure and formation energy", "method": {"name": "r²SCAN", "program": "dft", "known_error": "On alloys and other crystals with few anions or none in our tests, it missed measured formation enthalpies by 0.05 eV per atom and volumes by 1.5% on average. Its competing phases and elements may have used any of our builds. Put on one zero, their energies agreed within 0.13 meV per atom in nine of ten, but about one magnetic run in fifty ended in another state."}, "notes": ["A learned potential took the relaxation's first steps, and DFT finished it. No distortion of lower symmetry was looked for, except any that an order of spins or orbitals brings, so the crystal may be unstable against one.", "The values with spin–orbit coupling rest on a further run, with no atom moved. All the others leave it out.", "The hull is built from a list of measured and predicted phases of these elements, in the same method. Most of those were relaxed by a learned potential and then loosely by DFT, which in a few left the potential's cell as it was.", "In our tests the cohesive energies of 22 transition metals missed by 0.4 eV per atom on average, and a compound carries its elements' errors in proportion.", "The formation energy is relative to bcc Ba, fcc Pt and α-Ga.", "Our list of phases has no other structure of this formula, so none was compared."], "caution": "Some of these results are doubtful; see the notes after them.", "structure": {"origin_choice": 2, "cell": {"a": 9.504, "c": 6.487}, "sites": [["Ba", "8g", 0.25, 0.0431, 0.0808], ["Pt", "2a", 0.75, 0.25, 0.75], ["Ga", "8g", 0.25, 0.6, 0.6081]], "relaxed_in": "r²SCAN", "before_relaxation": {"source": "a calculated one from the Alexandria database", "space_group": "P4_2/nmc", "origin_choice": 2, "cell": {"a": 9.623, "c": 6.541}, "sites": [["Ba", "8g", 0.25, 0.0436, 0.0764], ["Pt", "2a", 0.75, 0.25, 0.75], ["Ga", "8g", 0.25, 0.5985, 0.6051]]}}, "values": {"formation_energy_eV_per_atom": -0.564, "energy_above_hull_meV_per_atom": 68, "cohesive_energy_eV_per_atom": 3.36, "band_gap_eV": 0.0, "states_at_fermi_level_per_eV_per_atom": 0.24, "unenhanced_sommerfeld_coefficient_mJ_per_K2_per_mol_of_atoms": 0.56, "density_g_per_cm3": 5.8, "volume_Å3_per_atom": 32.55, "magnetic_order": "none", "formation_energy_with_spin_orbit_eV_per_atom": -0.556, "band_gap_with_spin_orbit_eV": 0.0, "states_at_fermi_level_with_spin_orbit_per_eV_per_atom": 0.25, "dimensions_of_bonding": 3, "is_polar": false, "nearest_neighbours_Å": {"Pt–Ga": 2.73, "Ba–Pt": 2.99}, "neighbours": {"Ba": "1 Pt at 2.99 Å and 6 Ga at 3.35 to 3.87 Å", "Pt": "4 Ga at 2.73 Å and 4 Ba at 2.99 Å", "Ga": "1 Pt at 2.73 Å, 3 Ga (2 at 2.73 and 1 at 2.85 Å) and 6 Ba at 3.35 to 3.87 Å"}, "shortest_distances_of_other_pairs_Å": {"Ba–Ba": 3.93}, "lowest_mixture_of_other_formulas": [{"formula": "Ba5Ga6", "space_group": "P6_3/mcm", "share_of_atoms": 0.667, "formation_energy_eV_per_atom": -0.515, "structure_is_from": "the Materials Project"}, {"formula": "BaPtGa", "space_group": "P2_13", "share_of_atoms": 0.242, "formation_energy_eV_per_atom": -0.92, "structure_is_from": "OQMD"}, {"formula": "Ba2Pt", "space_group": "R-3m", "share_of_atoms": 0.091, "formation_energy_eV_per_atom": -0.723, "structure_is_from": "Alexandria"}], "energy_above_that_mixture_meV_per_atom": 68}, "notes_on_the_results": {"notes": ["The states at the Fermi level are averaged over about 0.1 eV. Its bands overlap so little that this average may be what gives it most of them, so they and the Sommerfeld coefficient are only rough.", "No moments survive from a start with parallel spins.", "It has no gap, as the valence and conduction bands overlap, by at least 0.03 eV.", "With spin–orbit coupling it has no gap, as the valence and conduction bands overlap by at least 0.03 eV. Without it there is none, as they overlap by at least 0.03 eV. The two overlaps come from different k-points, so a change in them needn't all be the coupling's."]}, "run_times": {"relaxation_and_ground_state": ["The learned potential PET-MAD, first guess at the structure, which DFT may not use (18 atoms): 18 s on 4 vCPUs (AMD EPYC).", "r²SCAN single point, 3 runs (18 atoms): from 17 s (54 k-points, light settings) to 54 s (16 k-points, spin-polarised) on 4 vCPUs (Intel Xeon), summing to 1.7 min.", "r²SCAN single point (18 atoms, 160 k-points): 13 s on 16 vCPUs (Intel Xeon).", "r²SCAN relaxation (18 atoms, 72 k-points, 5 steps): 10 s on 16 vCPUs (AMD EPYC).", "r²SCAN single point with band energies, 3 runs (18 atoms, 72 k-points): from 22 s (bands at 22 k-points) to 43 s (bands at 66 k-points) on 16 vCPUs, summing to 89 s.", "r²SCAN single point with density of states (18 atoms, 45 k-points, 360-point k-mesh for the density of states): 15 s on 16 vCPUs (AMD EPYC).", "r²SCAN+SOC single point with density of states (18 atoms, 45 k-points, 360-point k-mesh for the density of states): 5.9 min on 16 vCPUs (AMD EPYC).", "r²SCAN+SOC single point with band energies (18 atoms, 45 k-points, bands at 14 k-points): 20 s on 16 vCPUs (AMD EPYC).", "Together these used 2.4 vCPU-hours."]}}